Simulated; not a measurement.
{"formula": "Y5Te", "space_group": "P4/mmm", "property": "a calculation that gave no result", "of": {"calculation": "magnetocrystalline anisotropy", "settings": {"functional": "r2SCAN", "self-consistent": false}}, "method": {"name": "magnetocrystalline anisotropy, for the crystal as relaxed in r²SCAN", "program": "dft"}, "notes": ["The remaining notes are on the crystal's structure and ground state.", "r²SCAN can give a metal moments that are too large, or that the real one lacks, and can choose the wrong order."], "structure": {"cell": {"a": 3.887, "c": 12.347}, "sites": [["Y", "1a", 0, 0, 0], ["Y", "2g", 0, 0, 0.3594], ["Y", "2h", 0.5, 0.5, 0.1818], ["Te", "1d", 0.5, 0.5, 0.5]], "relaxed_in": "r²SCAN", "starting_structure": "a calculated one from the Alexandria database"}, "ground_state": {"method": "r²SCAN", "program": "dft", "energy_above_hull_meV_per_atom": 109, "magnetic_order": "antiferromagnetic"}, "notes_on_the_results": {"notes": ["The anisotropy is not settled, since the spins' response to spin–orbit coupling could not be solved."]}, "run_times": {"this_calculation": ["r²SCAN single point with force-theorem magnetic anisotropy, stopped by an error (6 atoms, 200 k-points, spin-polarised): 23 s on 16 vCPUs (AMD EPYC)."]}}